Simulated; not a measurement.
{"formula": "LaNi2Sn2", "space_group": "P4/nmm", "property": "electron–phonon coupling and superconductivity", "method": {"name": "An attempt at harmonic phonons and their coupling to the electrons by linear response in PBEsol, with spin–orbit coupling", "program": "dft", "known_error": "In our tests on 11 heavy superconductors it gave 0.4 to 3.4 times the measured transition temperatures, and typically 0.8 times."}, "notes": ["The second relaxation has no spin–orbit coupling.", "It's in PBEsol since we don't run r²SCAN's linear response with spin–orbit coupling."], "structure": {"origin_choice": 2, "cell": {"a": 4.469, "c": 10.17}, "sites": [["La", "2c", 0.25, 0.25, 0.2396], ["Ni", "2a", 0.75, 0.25, 0], ["Ni", "2c", 0.25, 0.25, 0.6266], ["Sn", "2b", 0.75, 0.25, 0.5], ["Sn", "2c", 0.25, 0.25, 0.8767]], "relaxed_in": "r²SCAN", "starting_structure": "a calculated one from the Materials Project"}, "values": {"electron_phonon_coupling_lambda": null, "superconducting_temperature_K": null}, "ground_state": {"method": "r²SCAN", "program": "dft", "energy_above_hull_meV_per_atom": 0, "magnetic_order": "none"}, "notes_on_the_results": {"notes": ["No value is given. In PBEsol it has an imaginary harmonic phonon, of 4.2i meV at Γ. The crystal may distort, or be held by its atoms' own motion, or the functional may be wrong. A mode this small can also come from too few k-points. Over the two modes of that frequency, Ni has 62% of the atoms' mean square displacement and Sn 32%. That displacement is 100% in the plane of a and b. Of the mean square motion between Ni and its nearest neighbours (Sn), 2% is along the bonds and the rest across them. For the linear response, the crystal was first relaxed again in PBEsol, where its volume is 2.6% smaller."]}, "run_times": {"this_property": ["PBEsol single point, 2 runs (10 atoms): 7 s (75 k-points) and 18 s (432 k-points) on 4 vCPUs (AMD EPYC).", "PBEsol relaxation (10 atoms, 196 k-points, 5 steps): 17 s on 4 vCPUs (AMD EPYC).", "PBEsol+SOC DFPT electron–phonon coupling with its ground state, Boltzmann resistivity and Eliashberg equations, stopped early after an imaginary phonon (10 atoms, 216 k-points, 8-point q-mesh): 11 min on 60 vCPUs (Intel Xeon).", "Together these used 11 vCPU-hours."]}}